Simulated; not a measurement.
{"formula": "SrWN3", "space_group": "P1", "property": "orbital make-up of the electronic states", "method": {"name": "r²SCAN, with Löwdin's projections of the states", "program": "our DFT code", "known_error": "In our tests on 61 crystals, our DFT code and VASP agreed within 0.05 eV on a centre and 1 point on a share nine times in ten, but another choice of orbitals often changes a share by 10 to 60% of itself, and typically moves a centre by 0.1 eV, or by 0.3 for an early metal's d and 0.7 for a metal's p."}, "notes": ["Our DFT code projects the states on free atoms' orbitals, made orthogonal by Löwdin's method, and our own script averages over energy, so counts and shares are approximate.", "A shell's centre is the mean energy of the middle 80% of its filled states, over all its element's atoms, and its marks are the means around their 10% and 90% points. Its count includes its share of the bonds, so a formally empty shell has one too.", "What a shell has below the lowest energy that is counted, as in the 2s bands of N, O and F, is left out, so its count can be short.", "Energies are from the valence-band top, and states are counted down to −12 eV. A shell may have gaps between its marks, so its centre is a mean and needn't be a level. Weight in a distant band can pull a mark far out, and the centre too.", "The shares of the highest filled and the lowest empty state are means over any states that are degenerate with them. Those within 0.3 eV can differ, since a flatter band nearby can outweigh that state.", "The rest of the states lies in shells that aren't named, such as most elements' outer s, or in no orbital, as between the atoms. Most metals' empty p shells aren't projected on, so their neighbours' counts and shares take in part of that weight.", "The empty d shell of Sr is projected on for the shares, and not for the counts.", "The d shell of Sr is wide enough to take in part of the neighbours' states, so its weight in the filled states can be too high.", "These states are calculated without spin–orbit coupling, which would split W 5d.", "The remaining notes are on the crystal's structure and ground state.", "The gap in r²SCAN is typically 20 to 30% too narrow, by our tests."], "structure": {"cell": {"a": 3.666, "b": 6.343, "c": 6.63, "alpha": 110.07, "beta": 96.37, "gamma": 91.06}, "sites": [["Sr", "1a", 0, 0, 0], ["Sr", "1a", 0.063, 0.531, 0.4702], ["W", "1a", 0.4754, 0.5088, 0.9824], ["W", "1a", 0.5509, 0.0313, 0.477], ["N", "1a", 0.068, 0.101, 0.4238], ["N", "1a", 0.5142, 0.3341, 0.1436], ["N", "1a", 0.5217, 0.8064, 0.1672], ["N", "1a", 0.5648, 0.8615, 0.6422], ["N", "1a", 0.6461, 0.3712, 0.6832], ["N", "1a", 0.9494, 0.4867, 0.8472]], "relaxed_in": "r²SCAN", "starting_structure": "a calculated one from the Materials Project"}, "values": {"filled_shells": {"W 5d": {"electrons_per_atom": 3.5, "centre_eV": -4.01, "lower_mark_eV": -6.0, "upper_mark_eV": -1.9}, "N 2p": {"electrons_per_atom": 4.1, "centre_eV": -3.09, "lower_mark_eV": -6.0, "upper_mark_eV": -0.7}}, "shares_within_0.3_eV_of_the_valence_band_top_percent": {"N 2p": 84, "W 5d": 6, "Sr 4d": 6, "the rest": 5}, "shares_within_0.3_eV_of_the_conduction_band_bottom_percent": {"W 5d": 70, "N 2p": 23, "Sr 4d": 3, "the rest": 3}, "shares_of_the_highest_filled_state_percent": {"N 2p": 89, "Sr 4d": 5, "W 5d": 3, "the rest": 4}, "shares_of_the_lowest_empty_state_percent": {"W 5d": 75, "N 2p": 19, "Sr 4d": 3, "the rest": 3}}, "ground_state": {"method": "r²SCAN", "program": "our DFT code", "energy_above_hull_meV_per_atom": 51, "magnetic_order": "none"}, "notes_on_the_results": {"notes": ["The remaining notes are on the crystal's structure and ground state.", "An estimate puts this formula's other structure higher. It rests on a stored DFT result in VASP's r²SCAN+rVV10, shifted by a fit to the scale of our DFT code's r²SCAN. Only the shift depends on a structure that a learned potential relaxed."]}, "run_times": {"this_property": ["Our DFT code, r²SCAN single point with density of states, 2 runs (10 atoms, 140 k-points, 1,350-point k-mesh for the density of states): 54 to 57 s each on 16 vCPUs (AMD EPYC).", "Of these, the runs added for the analysis of the shells (methods run: r²SCAN) used 14 vCPU-minutes.", "Of these, the runs added for the analysis of the band edges (methods run: r²SCAN) used 15 vCPU-minutes.", "A calculation may also rest on runs that weren't added for it."]}}